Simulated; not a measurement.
{"formula": "Cu2FeSnS4", "space_group": "I-42m", "property": "surface energy and band edges", "of": {"face": "(1 0 1)", "terminations": ["half a plane of Sn, with S at 0.62 Å beneath it as cut", "half a plane of Sn, with S at 0.62 Å beneath it as cut"]}, "method": {"name": "r²SCAN on a slab, with HSE06 for the band edges that are marked so", "program": "dft", "known_error": "Magnets with a gap are untested, and on ten faces of other crystals ionisation energies were on average 0.8 eV too low in r²SCAN and 0.4 eV off in HSE06, and up to 1.7 and 1.1 too low."}, "notes": ["The slab was started in the crystal's magnetic order, and no other was tried at the face.", "The moments are sizes, for each element's outermost atoms, however deep those lie. Each is within a sphere whose radius is about 0.4 of its atom's shortest bond, so a change in that bond at the face changes the value by that alone.", "The cut leaves half of one plane on each side, and a face that ends in a whole plane can have very different values.", "The cut breaks 6.1 Cu–S (2.30 Å) and 6.1 Sn–S (2.45 Å) bonds per nm², for the two new faces together.", "The slab's two sides end in the same planes, but their atoms may lie differently, so its energy and stress are their means, and any pair of numbers has one for each.", "The slab's atoms weren't shaken in DFT, so any distortion that orders the orbitals at the face may have been missed. In our tests with a U on six faces whose ions have a choice of orbitals, shaking lowered two surface energies, by 12 and 23%.", "The slab is bare and stoichiometric. A learned potential (PET-OMat) chose its cut and starting positions, from which r²SCAN relaxed it, with its middle held. A reconstruction may have been missed.", "The values leave out spin–orbit coupling.", "The remaining notes are on the crystal's structure and ground state.", "r²SCAN can choose the wrong magnetic order, or give one to a crystal that really has none."], "caution": "Some of these results are doubtful; see the notes after them.", "structure": {"cell": {"a": 5.448, "c": 10.623}, "sites": [["Cu", "4d", 0, 0.5, 0.25], ["Fe", "2a", 0, 0, 0], ["Sn", "2b", 0, 0, 0.5], ["S", "8i", 0.2391, 0.2391, 0.1321]], "relaxed_in": "r²SCAN", "starting_structure": "a measured one from the Crystallography Open Database", "slab": {"atoms": 80, "thickness_A": 24.2, "surface_cell": {"a": 6.56, "b": 10.12, "gamma": 101.6}}}, "values": {"mean_surface_energy_J_per_m2": 0.58, "ionisation_energy_eV": [5.32, 5.27], "electron_affinity_eV": [4.78, 4.73], "ionisation_energy_hse06_eV": [5.92, 5.84], "electron_affinity_hse06_eV": [4.4, 4.32], "mean_tensile_surface_stress_averaged_over_directions_N_per_m": 0.4, "outer_atoms_move_out_from_slab_middle_A": [{"Sn": -0.53}, {"Sn": -0.49}], "moment_within_spheres_of_topmost_atoms_μB": [{"Fe": 3.41}, {"Fe": 3.4}], "their_moment_within_spheres_in_the_crystal_μB": [{"Fe": 3.23}, {"Fe": 3.23}]}, "ground_state": {"method": "r²SCAN", "program": "dft", "energy_above_hull_meV_per_atom": 21, "magnetic_order": "antiferromagnetic"}, "notes_on_the_results": {"notes": ["Relaxing moves Sn atoms by up to 1.2 Å, so the values are of a face that has rearranged, and may no longer end as it was cut.", "Another cut of this face gives 0.63 J/m².", "Another cut of this face, which the learned potential puts about as low or lower, wasn't calculated to the end or failed a check.", "The remaining notes are on the crystal's structure and ground state.", "Without a U, the gap in r²SCAN of a compound with moments on an open d shell can be several times too narrow."]}, "run_times": {"this_property": ["The learned potential PET-OMat, first guess at the structure, which DFT may not use (16 atoms): 16 s on 4 vCPUs (Intel Xeon).", "The learned potential PET-OMat, screening and relaxations of candidate slabs, 4 runs (at most 96 atoms): from 59 s (1 face) to 4.2 min (13 faces) on 16 vCPUs, summing to 9.1 min.", "r²SCAN single point, 32 runs (spin-polarised): from 17 s (16 atoms, 5×5×5 k-mesh) to 15 min (80 atoms, 54 k-points, cell with vacuum) on 16 vCPUs (AMD EPYC), summing to 1.9 h.", "r²SCAN single point, 2 runs (96 atoms, 45 k-points, spin-polarised, cell with vacuum): 12 to 14 min each on 32 vCPUs (AMD EPYC).", "r²SCAN relaxation in a fixed cell, 12 runs (spin-polarised, cell with vacuum): from 57 s (32 atoms, 9 k-points, 5 steps) to 19 min (96 atoms, 18 k-points, 13 steps) on 16 vCPUs (AMD EPYC), summing to 62 min.", "r²SCAN single point with band energies, 3 runs (spin-polarised, cell with vacuum): from 88 s (48 atoms, 16 k-points, bands at 20 k-points) to 22 min (160 atoms, 9 k-points, bands at 14 k-points) on 16 vCPUs (AMD EPYC), summing to 31 min.", "r²SCAN single point with band energies, 2 runs (16 atoms, bands at 1 k-point, spin-polarised): 22 s (36 k-points) and 32 s (64 k-points) on 4 vCPUs (AMD EPYC).", "HSE06 single point with band energies (16 atoms, 36 k-points, bands at 5 k-points, spin-polarised): 74 s on 16 vCPUs (AMD EPYC).", "HSE06 single point, 3 runs (spin-polarised, cell with vacuum): from 6.0 min (32 atoms, 9 k-points) to 7.6 min (48 atoms, 6 k-points) on 16 vCPUs (AMD EPYC), summing to 21 min.", "HSE06 single point, 2 runs (spin-polarised, cell with vacuum): 12 min (64 atoms, 8 k-points) and 17 min (96 atoms, 4 k-points) on 32 vCPUs.", "Together these used 94 vCPU-hours.", "These runs were for 7 cuts of its faces together."]}}